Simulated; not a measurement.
{"compound": "WF6", "formula": "F6W", "g_per_mol": 297.8, "ligands_with_charges_guessed_from_their_bond_lengths": {"F": "[F-], bound by 1 F"}, "crystal": "The start is a measured structure (Levy et al., 1983, doi:10.1016/S0022-1139(00)81276-2; COD 1008213). As it's used here, it's in Pnma and is made of molecules, with 4 F6W in a primitive cell.", "method": "Plane-wave PAW DFT in VASP 6.6.1, at 520 eV, without spin–orbit coupling. rev-vdW-DF2 relaxed the crystal, with its cell and in its starting symmetry unless a mode at Γ proved clearly unstable, and the free molecule. r²SCAN-D4, r²SCAN+rVV10 and, in all but the dearest crystals, PBE0-D4 are single points on those structures. The compound is taken to stay this crystal and to evaporate whole: melting, other crystal forms, the loss of a ligand and decomposition weren't calculated, so a value doesn't show that it can be sublimed. Each molecule is in a cube that keeps it over 9 Å from its images, with a dipole correction. The crystal's k-mesh is 3×2×2 for its energies, in a primitive cell of 5.0×8.7×9.5 Å. PBE0's exact exchange is cut off at 7 Å in both phases. No larger or smaller molecule was tried in the vapour. Every method shares rev-vdW-DF2's harmonic vibrations. The crystal has no thermal expansion or disorder, which overstates the entropy of sublimation and the pressure. The gas is ideal, with one conformer and any mirror image. Above its melting point the real pressure is the liquid's, which is lower. The vibrations come from finite differences, of 0.015 Å in the gas and 0.015 Å in the crystal, in a cell of 112 atoms at one k-point, with Phonopy and no dipole–dipole correction. Imaginary modes count as real, and none as under 8 cm⁻¹.", "known_errors": ["In a check against measurements, rev-vdW-DF2 met our marks for enthalpies and temperatures, but missed our mark for changes between like compounds. They're mostly halides, carbonyls, cyclopentadienyls and β-diketonates, with no amide or alkoxide. Some vibrations, single points and gases' shapes were redone after its first scores.", "On 69 measured crystals the enthalpy's mean error was 13% in rev-vdW-DF2, 13% in r²SCAN-D4, 19% in r²SCAN+rVV10 and 11% in PBE0-D4, with biases of +8%, +3%, +17% and +3%. Part of that is the measurements', as two of one compound differ by 13% on average, in the 39 that have several. In rev-vdW-DF2 the change between 92 like pairs was off by 14 kJ/mol (81% of its mean size), with the right sign in 40 of the 53 changes of 10 kJ/mol or more.", "On 29, the kelvins at which a measured pressure is reached were off by 8%, 12%, 8% and 12%, in that order of methods, and the pressures by a mean 1.0, 1.6, 1.0 and 1.7 powers of ten. For the 16 metal-organics, hypothetical packings included, log10 of the calculated pressure over the measured one averaged +1.2, +1.9, +0.1 and +2.4, and 9 M(acac)3's entropies of sublimation were 12 to 20% too high, which r²SCAN+rVV10's high enthalpies offset.", "Hypothetical packings were off by 24% in 25 enthalpies and 15% in 6 temperatures, in rev-vdW-DF2. The worst temperature, ZrBr4's, was off by -44%.", "A second DFT program, our DFT code, repeated 44 early crystals' static energies on the same structures. It differed by a mean 1.5% in r²SCAN+rVV10, but was always lower in rev-vdW-DF2: by 4 to 7% for compounds with carbon, and by up to 18% for halides.", "In small crystals, 680 eV (six tested) or finer grids (five) moved the static energies by 0.6% at most. Another 3 Å on the least vacuum and the mesh's least repeat (eleven) moved them by up to 0.3%, or 2% in SbI3. A larger cell for the vibrations moved six crystals' entropies by up to 1.6%, and their lowest optical modes by up to 7%, but in 39 whose first cell had forces of over 0.04 eV/Å it moved the entropy by up to 6%, and in 17 of those a low mode by 10 to 58%. ", "For a random 30 early molecules of over 35 atoms, a longer search of the gas's shapes, from another seed, gained at most 0.6 kJ/mol (0.3% of the static energy). "], "spin": {"net_unpaired_electrons": "0", "about": "No other spin of the crystal's own molecule was calculated."}, "sublimation": [{"change": "WF6, crystal → WF6, gas", "static_energy_kJ_per_mol": {"rev-vdW-DF2": 38.0, "r²SCAN-D4": 43.9, "r²SCAN+rVV10": 54.1, "PBE0-D4": 41.6, "range": "16.1 kJ/mol, 36% of their mean size"}, "enthalpy_at_298_K_kJ_per_mol": {"rev-vdW-DF2": 32.9, "r²SCAN-D4": 38.9, "r²SCAN+rVV10": 49.0, "PBE0-D4": 36.5, "range": "16.1 kJ/mol, 41% of their mean size"}, "entropy_at_298_K_and_1_bar_J_per_mol_K": 153, "zero_point_change_kJ_per_mol": -2.2}], "vapour_pressure_over_the_crystal": {"°C": [-150, -100, -50, 25], "log10_Pa": {"rev-vdW-DF2": [-1.4, 2.9, 5.2, 7.2], "r²SCAN-D4": [-3.9, 1.1, 3.8, 6.2], "r²SCAN+rVV10": [-8.3, -2.0, 1.5, 4.4], "PBE0-D4": [-2.9, 1.8, 4.4, 6.6], "range": [6.9, 4.9, 3.7, 2.8]}, "K_at_which_it_is_133_Pa_(1_Torr)": {"rev-vdW-DF2": 161, "r²SCAN-D4": 189, "r²SCAN+rVV10": 237, "PBE0-D4": 178, "range": "76 K, 40% of their mean size"}}, "parts_of_the_first_static_energy_kJ_per_mol": {"parting_the_rigid_molecules_in_rev-vdW-DF2": 38.0, "their_relaxing_in_the_gas_in_rev-vdW-DF2": 0.0, "the_D4_term_of_r²SCAN-D4": 21.4, "the_D4_term_of_PBE0-D4": 44.7}, "in_rev-vdW-DF2": {"mean_bonds_Å": {"measured": {"W–F": 1.831}, "relaxed_crystal": {"W–F": 1.863}, "gas": {"W–F": 1.863}}, "crystal": {"density_g_per_cm3": 4.76, "short_contacts_between_molecules_Å": {"F···F": 2.96, "W···F": 3.67}, "lowest_optical_modes_at_Γ_cm-1": "26 31 32 34 36 37 45 50 51 52 60 64", "space_group": "Pnma", "hall_symbol": "-P 2ac 2n", "cell_Å_and_degrees": [9.494, 8.676, 5.045, 90.0, 90.0, 90.0], "fractional_sites": "W 0.6263 0.7500 0.5874; F 0.7403 0.7500 0.8886; F 0.5132 0.5985 0.7401; F 0.5118 0.7500 0.2875; F 0.7393 0.5982 0.4363"}, "gas": {"WF6": {"search": "The learned potential OrbMol-v2 relaxed 8 shaken starts, with any groups turned, and no other isomer tried. DFT relaxed the shape that it has in the crystal's start, and the potential's lowest. They ended within 0.3 kJ/mol.", "ligand_atoms_at_bonding_distance": "W has 6 F", "dipole_D": 0.0, "symmetry_within_0.3_Å": {"symmetry_number": 24}, "lowest_modes_cm-1": "131 131 131 236 236 236 294 294 294 654 654 693", "structure_Å": "W 0.000 0.000 0.000; F 0.799 -1.066 1.302; F -1.173 0.681 1.277; F 1.206 1.368 0.379; F -0.799 1.066 -1.302; F -1.206 -1.368 -0.379; F 1.173 -0.681 -1.277"}}}, "doubts": ["Some of these results are doubtful; see the notes after them."], "notes_on_the_results": {"doubts": ["The relaxed volume is unusually far from the measured one."]}, "run_times": ["r²SCAN single point on a molecule, to choose its spin, in VASP (7 atoms): 44 s on 16 vCPUs (AMD EPYC).", "rev-vdW-DF2 relaxation of a crystal and its cell in VASP (28 atoms): 453 s on 16 vCPUs (AMD EPYC).", "rev-vdW-DF2 force constants of a crystal by finite differences in VASP (112 atoms): 2,898 s on 16 vCPUs (AMD EPYC).", "phonons and free energies from the force constants, in Phonopy (28 atoms): 4 s on 4 vCPUs (AMD EPYC).", "single points on a crystal, up to r²SCAN+rVV10, in VASP (28 atoms): 89 s on 16 vCPUs (AMD EPYC).", "single points on a crystal, up to PBE0, in VASP (28 atoms): 1,174 s on 16 vCPUs (AMD EPYC).", "rev-vdW-DF2 single point on a molecule in its crystal's shape, in VASP (7 atoms): 60 s on 16 vCPUs (AMD EPYC).", "a search of a molecule's shapes, with the learned potential OrbMol-v2 (7 atoms): 13 s on 8 vCPUs (AMD EPYC).", "rev-vdW-DF2 relaxation of a molecule in VASP, 2 runs (7 atoms): 334 to 424 s each on 16 vCPUs (AMD EPYC, Intel Xeon).", "rev-vdW-DF2 force constants of a molecule by finite differences in VASP (7 atoms): 347 s on 16 vCPUs (AMD EPYC).", "single points on a molecule, up to r²SCAN+rVV10, in VASP (7 atoms): 1,956 s on 16 vCPUs (Intel Xeon).", "single points on a molecule, up to PBE0, in VASP (7 atoms): 132 s on 16 vCPUs (AMD EPYC)."]}